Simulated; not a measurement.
{"formula": "Zn12In", "space_group": "I4/mmm", "property": "relaxed structure and formation energy", "method": {"name": "r²SCAN", "program": "dft", "known_error": "On alloys and other crystals with few anions or none in our tests, it missed measured formation enthalpies by 0.05 eV per atom and volumes by 1.5% on average. Its competing phases and elements may have used any of our builds. Put on one zero, their energies agreed within 0.13 meV per atom in nine of ten, but about one magnetic run in fifty ended in another state."}, "notes": ["A learned potential took the relaxation's first steps, and DFT finished it. No distortion of lower symmetry was looked for, except any that an order of spins or orbitals brings, so the crystal may be unstable against one.", "The hull is built from a list of measured and predicted phases of these elements, in the same method. Most of those were relaxed by a learned potential and then loosely by DFT, which in a few left the potential's cell as it was.", "The states at the Fermi level are averaged over about 0.1 eV.", "A label such as Zn1 counts that element's sites, in the structure's order.", "The formation energy is relative to hcp Zn and tetragonal In.", "Our list of phases has no other structure of this formula, so none was compared."], "caution": "Some of these results are doubtful; see the notes after them.", "structure": {"cell": {"a": 8.68, "c": 5.404}, "sites": [["Zn", "8f", 0.25, 0.25, 0.25], ["Zn", "8i", 0.3483, 0, 0], ["Zn", "8j", 0.2721, 0.5, 0], ["In", "2a", 0, 0, 0]], "relaxed_in": "r²SCAN", "before_relaxation": {"source": "a calculated one from the Alexandria database", "space_group": "I4/mmm", "cell": {"a": 8.931, "c": 5.371}, "sites": [["Zn", "8f", 0.25, 0.25, 0.25], ["Zn", "8i", 0.3516, 0, 0], ["Zn", "8j", 0.2758, 0.5, 0], ["In", "2a", 0, 0, 0]]}}, "values": {"formation_energy_eV_per_atom": 0.069, "energy_above_hull_meV_per_atom": 70, "cohesive_energy_eV_per_atom": 1.47, "band_gap_eV": 0.0, "states_at_fermi_level_per_eV_per_atom": 0.3, "unenhanced_sommerfeld_coefficient_mJ_per_K2_per_mol_of_atoms": 0.71, "density_g_per_cm3": 7.34, "volume_Å3_per_atom": 15.66, "magnetic_order": "none", "dimensions_of_bonding": 3, "is_polar": false, "nearest_neighbours_Å": {"Zn–Zn": 2.56, "Zn–In": 3.02}, "neighbours": {"Zn1": "10 Zn (4 at 2.56, 4 at 2.69 and 2 at 2.70 Å) and 2 In at 3.35 Å [icosahedron]", "Zn2": "13 Zn (9 at 2.63 to 2.90 and 4 at 3.28 Å) and 1 In at 3.02 Å", "Zn3": "10 Zn at 2.56 to 2.90 Å and 2 In at 3.35 Å [distorted icosahedron]", "In": "20 Zn (4 at 3.02 and 16 at 3.35 Å)"}, "lowest_mixture_of_other_formulas": [{"formula": "Zn", "share_of_atoms": 0.885}, {"formula": "ZnIn2", "space_group": "Fm-3m", "share_of_atoms": 0.115, "formation_energy_eV_per_atom": -0.011, "structure_is_from": "Alexandria"}], "energy_above_that_mixture_meV_per_atom": 70}, "notes_on_the_results": {"notes": ["In a separate calculation of its elastic constants at 0 K, a strain lowered the structure's energy, so it came out mechanically unstable. These values are for it undistorted.", "The relaxed crystal is itself among the listed phases, one from Alexandria.", "No lower state came from starting with parallel spins."]}, "run_times": {"relaxation_and_ground_state": ["The learned potential PET-MAD, first guess at the structure, which DFT may not use (13 atoms): 10 s on 4 vCPUs (Intel Xeon).", "r²SCAN single point, 5 runs (13 atoms): from 8 s (45 k-points, spin-polarised) to 18 s (160 k-points, spin-polarised, light settings) on 4 vCPUs (AMD EPYC), summing to 64 s.", "r²SCAN relaxation, 3 runs (13 atoms): from 11 s (180 k-points, 10 steps) to 13 s (500 k-points, 6 steps) on 16 vCPUs (AMD EPYC), summing to 37 s.", "r²SCAN single point with band energies (13 atoms, 256 k-points, bands at 139 k-points): 18 s on 16 vCPUs (AMD EPYC).", "Together these used 20 vCPU-minutes."]}}